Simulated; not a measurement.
{"formula": "K2Cu2ThTe4", "space_group": "C2/m", "property": "band gap", "method": {"name": "HSE06, without phonons or spin–orbit coupling, but for the values that name the coupling", "program": "dft", "known_error": "In our tests on 80 compounds of Cu or Ag, HSE06 missed the measured gap by 0.35 eV on average, and was usually too narrow."}, "notes": ["The change that spin–orbit coupling makes to the gap is from HSE06 made self-consistent with it."], "structure": {"cell": {"a": 15.926, "b": 4.374, "c": 8.368, "beta": 109.77}, "sites": [["K", "4i", 0.137, 0, 0.5614], ["Cu", "4i", 0.3204, 0, 0.0073], ["Th", "2a", 0, 0, 0], ["Te", "4i", 0.2055, 0, 0.1835], ["Te", "4i", 0.4778, 0, 0.249]], "relaxed_in": "r²SCAN+rVV10", "starting_structure": "a calculated one from the Alexandria database"}, "values": {"band_gap_eV": 0.94, "gap_type": "direct", "valence_top_at": "Γ", "conduction_bottom_at": "Γ", "least_direct_gap_eV": 0.94, "band_gap_with_spin_orbit_eV": 0.84, "least_direct_gap_with_spin_orbit_eV": 0.84}, "ground_state": {"method": "r²SCAN+rVV10", "program": "dft", "energy_above_hull_meV_per_atom": 7, "band_gap_eV": 0.57, "band_gap_with_spin_orbit_eV": 0.52, "magnetic_order": "none"}, "notes_on_the_results": {"notes": ["The coupling changes the ground state's gap by at most a third, and on average narrows its direct gaps by under a third of the least one, so the bands are taken not to be inverted by it."]}, "run_times": {"this_property": ["HSE06 single point with band energies, 3 runs (9 atoms, bands at 2 k-points): from 20 s (16 k-points) to 55 s (72 k-points) on 16 vCPUs (Intel Xeon), summing to 98 s.", "HSE06 single point, 3 runs (9 atoms): from 10 s (16 k-points) to 40 s (36 k-points) on 16 vCPUs, summing to 85 s.", "HSE06+SOC single point (9 atoms, 36 k-points): 3.7 min on 16 vCPUs (Intel Xeon).", "Together these used 1.8 vCPU-hours."]}}